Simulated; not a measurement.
{"formula": "BaPd2In2", "space_group": "P4/nmm", "property": "Bader charges", "method": {"name": "r²SCAN, with Bader's analysis of the density", "program": "our DFT code", "known_error": "In our tests on over 100 crystals, our DFT code's and VASP's mean charges of an element differed by 0.01 e in the median, and by about 0.3 e at most, in perchlorates, where our DFT code's match a calculation with all the electrons."}, "notes": ["Sites are numbered by element in the order of the structure's list, and are given only where an element's atoms differ by 0.05 e or more.", "A Bader charge is not an oxidation state: in a salt it's usually smaller, and in an alloy it also counts how the atoms share the space.", "Our own script averages the atoms' charges, and gives any maximum of the density on a bond between two like atoms of a non-metal or metalloid to those atoms.", "Electrons between the atoms, as in an electride, count as an atom's unless the density has a maximum there."], "values": {"mean_charges_e": {"Ba": 1.29, "Pd": -0.89, "In": 0.25}, "charges_of_unlike_sites_e": {"Pd1": -0.79, "Pd2": -0.99}, "mean_basin_volumes_Å3": {"Ba": 26.9, "Pd": 25.4, "In": 23.1}}, "structure": {"origin_choice": 2, "cell": {"a": 4.838, "c": 10.575}, "sites": [["Ba", "2c", 0.25, 0.25, 0.237], ["Pd", "2a", 0.75, 0.25, 0], ["Pd", "2c", 0.25, 0.25, 0.6247], ["In", "2b", 0.75, 0.25, 0.5], ["In", "2c", 0.25, 0.25, 0.883]], "relaxed_in": "r²SCAN", "starting_structure": "a calculated one from the Alexandria database"}, "ground_state": {"method": "r²SCAN", "program": "our DFT code", "energy_above_hull_meV_per_atom": 18, "magnetic_order": "none"}, "run_times": {"this_property": ["Our DFT code, r²SCAN single point with Bader charges (10 atoms, 384 k-points): 29 s on 4 vCPUs (AMD EPYC)."]}}